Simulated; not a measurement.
{"formula": "LaB6", "space_group": "Pm-3m", "property": "relaxed structure and ground state", "method": {"name": "PBEsol", "program": "VASP 6.6.1", "in_general": "The crystal is relaxed with density functional theory in VASP, a plane-wave PAW code, using PBEsol, a GGA functional, with spin. DFT starts from a learned potential's guess (PET-MAD or PET-OMat) where that lies near the starting structure, and from the starting structure too where the guess goes far. A few collinear magnetic orders are tried wherever a moment survives, and the relaxation keeps the starting symmetry unless such an order lowers it. All this is at 0 K, for perfectly ordered crystals, without zero-point energy, spin–orbit coupling, a Hubbard U or long-range dispersion forces. VASP gives the energies, forces and stresses, and our own optimiser moves the atoms and the cell, with the stress corrected for the finite cutoff."}, "structure": {"cell": {"a": 4.13}, "sites": [["La", "1a", 0, 0, 0], ["B", "6f", 0.1997, 0.5, 0.5]], "relaxed_in": "PBEsol", "starting_structure": "a measured one from the Crystallography Open Database", "before_relaxation": {"space_group": "Pm-3m", "cell": {"a": 4.157}, "sites": [["La", "1a", 0, 0, 0], ["B", "6f", 0.1985, 0.5, 0.5]]}}, "values": {"volume_Å3_per_atom": 10.06, "density_g_per_cm3": 4.8, "formation_energy_eV_per_atom": -0.563, "band_gap_eV": 0.0, "magnetic_order": "none"}, "measured": ["Measured at an unlisted temperature: a = 4.157 Å (source paper unknown; COD 2104747). The relaxed volume is 1.9% smaller. In the measured cell, the relaxed fractional coordinates put every atom within 0.01 Å of its measured place."], "notes_on_the_results": {"notes": ["Relaxed LaB₆: space group Pm-3m, 7 atoms in the primitive cell, 10.06 Å³ per atom, 4.80 g/cm³", "Neighbours: La has 24 B at 3.03 Å. B has 5 B (1 at 1.65 and 4 at 1.75 Å) and 4 La at 3.03 Å.", "Formation energy: −0.563 eV per atom, from double hcp La (space group P6_3/mmc) and α-rhombohedral B (space group R-3m).", "Magnetism: no moments survive from a start with parallel spins.", "Band gap (PBEsol): none, so it is a metal. The density of states at the Fermi level, averaged over about 0.1 eV, is 0.12 per eV per atom."]}, "run_times": {"this_calculation": ["VASP, PBEsol single point, 2 runs (7 atoms): 14 s (686 k-points) and 16 s (54 k-points, spin-polarised, light settings) on 16 vCPUs.", "The learned potential PET-OMat, finite-difference Hessian to precondition DFT's relaxation (7 atoms): 13 s on 4 vCPUs (AMD EPYC).", "VASP, PBEsol relaxation (7 atoms, 256 k-points, 4 steps): 31 s on 16 vCPUs (AMD EPYC).", "VASP, PBEsol single point with band energies (7 atoms, 686 k-points, bands at 78 k-points): 16 s on 16 vCPUs (Intel Xeon).", "Together these used 21 vCPU-minutes."]}}